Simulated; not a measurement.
{"formula": "Bi2RuO5", "space_group": "P2_1/c", "property": "dielectric response", "method": {"name": "PBEsol+U (U = 3.5 eV on Ru) perturbation theory, at 0 K, in its magnetic order", "program": "dft", "known_error": "In our tests of PBEsol on magnetic insulators, nearly all with a U, the electronic permittivity was typically 17% above the measured one (17 crystals, whose mean errors ran from 5 to 40%), and the static one typically 15% off, mostly too high, and at worst by about 43% (19, many measured at room temperature), but no tested crystal had a moment on a 4d or 5d metal."}, "notes": ["The indices and the reflectance, at normal incidence, hold well below the gap and above the vibrations, and the polarisability is by Clausius and Mossotti's relation. A single permittivity is a mean over directions, and the single index and the reflectance follow from the mean electronic permittivity. The principal indices are listed lowest first, and the birefringence is their spread.", "Tensors have x along a and y in the plane of a and b, and a Born tensor is that of the atom at its site's listed position, with a row for each direction of the field. An element's sites are numbered in the structure's order.", "The listed frequencies are harmonic, at Γ and transverse, with each degenerate set given once. Stability away from Γ wasn't calculated.", "The remaining notes are on the crystal's structure and ground state.", "The magnetic orders were compared without spin–orbit coupling, which is strong on Ru, and can change which is lowest.", "r²SCAN can choose the wrong magnetic order, or give one to a crystal that really has none."], "caution": "The crystal's structure or ground state is in some doubt; see the notes after the results.", "values": {"static_permittivity": null, "electronic_permittivity": 9.27, "ionic_permittivity": null, "refractive_index": 3.04, "principal_refractive_indices": [2.866, 2.937, 3.312], "birefringence": 0.445, "reflectance_below_the_gap": 0.256, "electronic_polarisability_Å3_per_formula_unit": 20.2, "static_permittivity_tensor": null, "electronic_permittivity_tensor": [[11.0, 0, -0.06], [0, 8.22, 0], [-0.06, 0, 8.63]], "born_charges_e": [{"site": "Bi1", "mean": 4.8, "tensor": [[5.27, 0.06, -0.06], [0.03, 4.51, -1.26], [-0.05, -1.22, 4.62]]}, {"site": "Bi2", "mean": 4.47, "tensor": [[5.88, -0.14, -0.09], [-0.12, 3.56, -0.04], [-0.14, -0.37, 3.97]]}, {"site": "Ru", "mean": 4.73, "tensor": [[3.94, -0.18, 0.17], [-0.06, 4.61, 1.41], [0.08, 0.87, 5.62]]}, {"site": "O1", "mean": -3.25, "tensor": [[-2.88, -0.25, 0.14], [-0.36, -3.12, 0.26], [0.16, 0.49, -3.75]]}, {"site": "O2", "mean": -2.94, "tensor": [[-2.92, 0, -0.04], [-0.16, -2.32, -1.39], [-0.03, -1.07, -3.57]]}, {"site": "O3", "mean": -2.95, "tensor": [[-2.24, 0.03, 0.06], [0.12, -2.94, -0.93], [0.12, -0.52, -3.67]]}, {"site": "O4", "mean": -2.36, "tensor": [[-4.14, -0.15, -0.15], [-0.07, -1.6, -0.19], [-0.1, -0.6, -1.33]]}, {"site": "O5", "mean": -2.5, "tensor": [[-2.91, -0.03, -0.03], [0.03, -2.69, 1.17], [-0.03, 1.14, -1.88]]}], "infrared_active_frequencies_cm-1": [31, 36, 38, 45, 58, 65, 76, 81, 86, 91, 128, 131, 134, 136, 142, 178, 182, 186, 206, 208, 229, 242, 254, 286, 288, 334, 344, 352, 364, 371, 387, 394, 396, 413, 435, 490, 508, 532, 546, 565, 577, 622, 634, 661, 662], "permittivity_that_each_adds": null, "other_optical_frequencies_cm-1": [33, 36, 47, 52, 53, 59, 69, 78, 82, 102, 107, 119, 149, 149, 159, 161, 174, 174, 185, 186, 219, 239, 244, 251, 274, 284, 295, 296, 327, 327, 343, 351, 352, 390, 393, 408, 420, 448, 458, 489, 500, 502, 564, 573, 650, 652, 683, 683], "highest_polar_longitudinal_frequency_cm-1": 707}, "structure": {"cell": {"a": 3.893, "b": 15.271, "c": 7.948, "beta": 93.95}, "sites": [["Bi", "4e", 0.1831, 0.2454, 0.3205], ["Bi", "4e", 0.2488, 0.5758, 0.8661], ["Ru", "4e", 0.2404, 0.5672, 0.4175], ["O", "4e", 0.1432, 0.172, 0.5808], ["O", "4e", 0.205, 0.5013, 0.212], ["O", "4e", 0.242, 0.6422, 0.6289], ["O", "4e", 0.2569, 0.0458, 0.063], ["O", "4e", 0.2714, 0.6774, 0.2822]], "relaxed_in": "r²SCAN", "starting_structure": "a calculated one from the Alexandria database"}, "ground_state": {"method": "r²SCAN", "program": "dft", "energy_above_hull_meV_per_atom": 97, "magnetic_order": "antiferromagnetic"}, "notes_on_the_results": {"notes": ["In r²SCAN the gap is under 0.3 eV, so the crystal was relaxed again in PBEsol+U, with a U of 3.5 eV on Ru. These results are for that crystal, and the structure that is given is the one from which it began. The new cell is 2.4% smaller, and its gap on the k-mesh is 1.09 eV.", "The least direct gap is only 1.14 eV in PBEsol+U, whose gaps are usually too narrow, and spin–orbit coupling is left out, so the electronic permittivity and the figures that follow from it may be far off.", "The static permittivity is too unsure to count as a result. It rests on a soft polar vibration, at about 65 cm⁻¹, which may need a finer k-mesh than this calculation has. As calculated, the static permittivity would be 26.6 along b, and from 35.5 to 103 in the plane of a and c, with a mean of 55.0. The lowest vibration that adds 0.1 or more is at 36 cm⁻¹ (kinetic energy 95% Bi). The polar vibrations' mean frequency, weighted by what each adds and taken over inverse squares, is only roughly 71 cm⁻¹.", "The lowest optical vibration's kinetic energy is 98% Bi, and the highest one's 92% O.", "The structure's symmetry forbids piezoelectricity.", "The remaining notes are on the crystal's structure and ground state.", "The crystal's relaxation began in space group Pnma with 32 atoms in the primitive cell, and didn't keep that symmetry.", "The ground state's band edges weren't searched for again with spin–orbit coupling, so its gap with that may be too wide.", "Without a U, the gap in r²SCAN of a compound with moments on an open d shell can be several times too narrow."]}, "run_times": {"this_property": ["PBEsol+U single point, 3 runs (64 atoms, spin-polarised): from 41 s (12 k-points) to 78 s (48 k-points) on 16 vCPUs (Intel Xeon), summing to 2.7 min.", "PBEsol+U search for the lowest filling of the orbitals (64 atoms, 4 k-points, spin-polarised, light settings): 13 min on 16 vCPUs (Intel Xeon).", "PBEsol+U relaxation (64 atoms, 12 k-points, spin-polarised, 10 steps): 1.7 min on 16 vCPUs (Intel Xeon).", "PBEsol+U single point with band energies, 2 runs (64 atoms, 48 k-points, spin-polarised): 1.9 min (bands at 15 k-points) and 2.5 min (bands at 29 k-points) on 16 vCPUs (Intel Xeon).", "PBEsol+U DFPT Γ-point phonons, permittivity and Born charges with their ground state (64 atoms, 24 k-points, further k-points of its own for the field's response, spin-polarised): 48 min on 16 vCPUs (Intel Xeon).", "Together these used 19 vCPU-hours."]}}